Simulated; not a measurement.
{"formula": "CaMgF4", "space_group": "C2/c", "property": "electronic permittivity and Born charges", "method": {"name": "HSE06 perturbation theory, with the ions held, on the structure from r²SCAN", "program": "dft", "known_error": "In our tests of HSE06 on 19 crystals without moments, the electronic permittivity was typically 2% from the measured one, and at worst 35% too low."}, "notes": ["The indices and the reflectance, at normal incidence, hold well below the gap and above the vibrations, and the polarisability is by Clausius and Mossotti's relation. A single permittivity is a mean over directions, and the single index and the reflectance follow from the mean electronic permittivity. The principal indices are listed lowest first, and the birefringence is their spread.", "Tensors have x along a and y in the plane of a and b, and a Born tensor is that of the atom at its site's listed position, with a row for each direction of the field. An element's sites are numbered in the structure's order.", "The structure's stability wasn't tested in HSE06.", "The remaining notes are on the crystal's structure and ground state.", "The gap of a halide in r²SCAN is typically 25 to 35% too narrow, by our tests."], "caution": "The crystal's structure or ground state is in some doubt; see the notes after the results.", "values": {"electronic_permittivity": 2.02, "refractive_index": 1.42, "principal_refractive_indices": [1.416, 1.422, 1.431], "birefringence": 0.015, "reflectance_below_the_gap": 0.03, "electronic_polarisability_Å3_per_formula_unit": 4.46, "electronic_permittivity_tensor": [[2.04, 0, 0.02], [0, 2.02, 0], [0.02, 0, 2.02]], "born_charges_e": [{"site": "Ca", "mean": 2.31, "tensor": [[2.32, 0, 0.14], [0, 2.34, 0], [0.14, 0, 2.29]]}, {"site": "Mg", "mean": 2.04, "tensor": [[2.1, 0, -0.09], [0, 1.99, 0], [-0.09, 0, 2.02]]}, {"site": "F1", "mean": -1.09, "tensor": [[-1.18, 0.04, 0], [0.05, -1.12, -0.19], [-0.01, -0.2, -0.96]]}, {"site": "F2", "mean": -1.09, "tensor": [[-1.03, -0.01, -0.02], [0, -1.04, 0.06], [-0.02, 0.06, -1.19]]}]}, "structure": {"cell": {"a": 6.907, "b": 10.84, "c": 5.081, "beta": 129.5}, "sites": [["Ca", "4e", 0, 0.1375, 0.25], ["Mg", "4e", 0, 0.5882, 0.25], ["F", "8f", 0.1494, 0.2907, 0.6493], ["F", "8f", 0.238, 0.4711, 0.2339]], "relaxed_in": "r²SCAN", "starting_structure": "a calculated one from the Alexandria database"}, "ground_state": {"method": "r²SCAN", "program": "dft", "energy_above_hull_meV_per_atom": 36, "magnetic_order": "none"}, "notes_on_the_results": {"notes": ["The remaining notes are on the crystal's structure and ground state.", "Learned potentials relaxed some other structures of this formula and put them higher, and DFT didn't calculate them, so one may still be lower."]}, "run_times": {"this_property": ["HSE06 single point (12 atoms, 3×3×3 k-mesh): 13 s on 16 vCPUs (Intel Xeon).", "HSE06 DFPT permittivity and Born charges with their ground state (12 atoms, 3×3×3 k-mesh, further k-points of its own for the field's response): 43 s on 16 vCPUs (Intel Xeon).", "Together these used 15 vCPU-minutes."]}}